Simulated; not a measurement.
{"series": "Core levels after adsorption of ammonia and the primary amines, RNH2, on bare TiN(100)", "what_changes": "the group R", "about": "These values are gathered from the members' own records, and the series may have further members that aren't given here. A pair of members is compared in the methods that have both. The methods disagree on it if two put it in opposite orders, each by more than any stated margin, and it's otherwise too close to tell if one is within that margin. Signs are counted likewise. A percentage is null where the mean size is within the margin. Agreement between methods doesn't show that they're right.", "quantities": [{"quantity": "N 1s binding energy from the Fermi level, in eV", "methods_and_checks": ["Plane-wave PAW DFT in VASP 6.6.1, as the difference of total energies with and without a core hole, corrected on a surface for the hole's periodic images. Each functional takes the same structure, which r²SCAN+rVV10 in our DFT code relaxed, mostly from a learned potential's proposal. Each element's binding energies are tied to one measured line, so the functionals' agreement on their size shows little, and it's their changes between members that test them. The runs have a frozen core, and on our test molecules r²SCAN's 2p shifts of Al, Si, P and S were on average 6 to 7% larger than all-electron PySCF's, by up to 0.6 eV, and some metals' were off by as large a share or more. A small shift whose initial- and final-state parts nearly cancel can be off by a larger one. A member with unlike atoms of an element gives the sort that its note names. Unless the quantity names an element, that atom can be of another element from one member to the next, as the one that binds comes first. Outside metals each face has its own zero, its vacuum level, so a change of binding energy between faces includes that of their potentials, and spectra wouldn't show it as it stands. Members can differ in their site and coverage, and their own records have the known errors."], "members": [{"member": "NH3", "note": "1s of N in NH3, bonded to 3 H, and to Ti of the surface; its sort is unchecked against measurements", "r²SCAN": 400.8, "RPBE": 400.67, "PBEsol": 400.68}, {"member": "MeNH2", "note": "1s of N in MeNH2, bonded to 2 H and C, and to Ti of the surface; its sort is unchecked against measurements", "r²SCAN": 400.92, "RPBE": 400.82, "PBEsol": 400.82}, {"member": "BuNH2", "note": "1s of N in BuNH2, bonded to 2 H and C, and to Ti of the surface; its own record has a doubt; its sort is unchecked against measurements. With a hole in every cell the work function is under 2 eV, so the species probably draws too many electrons.", "r²SCAN": 400.81, "RPBE": 400.72, "PBEsol": 400.7}, {"member": "aniline", "note": "1s of N in aniline, bonded to 2 H and C, and to Ti of the surface; its sort is unchecked against measurements", "r²SCAN": 401.25, "RPBE": 401.1, "PBEsol": 401.12}], "agreement": {"margin": 0.1, "all methods": {"on_each_member's_sign": {"agree": 4, "disagree": 0}, "on_each_pair's_order": {"agree": 4, "disagree": 0, "too_close_to_tell": 2}}, "RPBE against r²SCAN": {"on_each_member's_sign": {"agree": 4, "disagree": 0}, "on_each_pair's_order": {"agree": 4, "disagree": 0, "too_close_to_tell": 2}, "mean_difference": -0.117, "mean_absolute_difference_as_percent_of_the_mean_size": 0.0, "mean_absolute_difference_in_changes_between_members_as_percent_of_their_mean_size": 14.4}, "PBEsol against r²SCAN": {"on_each_member's_sign": {"agree": 4, "disagree": 0}, "on_each_pair's_order": {"agree": 5, "disagree": 0, "too_close_to_tell": 1}, "mean_difference": -0.115, "mean_absolute_difference_as_percent_of_the_mean_size": 0.0, "mean_absolute_difference_in_changes_between_members_as_percent_of_their_mean_size": 6.8}}}, {"quantity": "shift of the named atom's line from the free molecule's, in eV", "methods_and_checks": ["Plane-wave PAW DFT in VASP 6.6.1, as the difference of total energies with and without a core hole, corrected on a surface for the hole's periodic images. Each functional takes the same structure, which r²SCAN+rVV10 in our DFT code relaxed, mostly from a learned potential's proposal. Each element's binding energies are tied to one measured line, so the functionals' agreement on their size shows little, and it's their changes between members that test them. The runs have a frozen core, and on our test molecules r²SCAN's 2p shifts of Al, Si, P and S were on average 6 to 7% larger than all-electron PySCF's, by up to 0.6 eV, and some metals' were off by as large a share or more. A small shift whose initial- and final-state parts nearly cancel can be off by a larger one. A member with unlike atoms of an element gives the sort that its note names. Unless the quantity names an element, that atom can be of another element from one member to the next, as the one that binds comes first. Outside metals each face has its own zero, its vacuum level, so a change of binding energy between faces includes that of their potentials, and spectra wouldn't show it as it stands. Members can differ in their site and coverage, and their own records have the known errors."], "members": [{"member": "NH3", "note": "1s of N in NH3, bonded to 3 H, and to Ti of the surface; counted from free NH3's N bonded to 3 H; its sort is unchecked against measurements", "r²SCAN": -2.01, "RPBE": -2.23, "PBEsol": -1.93}, {"member": "MeNH2", "note": "1s of N in MeNH2, bonded to 2 H and C, and to Ti of the surface; counted from free MeNH2's N bonded to 2 H and C; its sort is unchecked against measurements", "r²SCAN": -1.47, "RPBE": -1.63, "PBEsol": -1.42}, {"member": "BuNH2", "note": "1s of N in BuNH2, bonded to 2 H and C, and to Ti of the surface; counted from free BuNH2's N bonded to 2 H and C; its own record has a doubt; its sort is unchecked against measurements. With a hole in every cell the work function is under 2 eV, so the species probably draws too many electrons.", "r²SCAN": -1.23, "RPBE": -1.37, "PBEsol": -1.2}, {"member": "aniline", "note": "1s of N in aniline, bonded to 2 H and C, and to Ti of the surface; counted from free aniline's N bonded to 2 H and C; its sort is unchecked against measurements", "r²SCAN": -1.32, "RPBE": -1.48, "PBEsol": -1.28}], "agreement": {"margin": 0.1, "all methods": {"on_each_member's_sign": {"agree": 4, "disagree": 0}, "on_each_pair's_order": {"agree": 5, "disagree": 0, "too_close_to_tell": 1}}, "RPBE against r²SCAN": {"on_each_member's_sign": {"agree": 4, "disagree": 0}, "on_each_pair's_order": {"agree": 5, "disagree": 0, "too_close_to_tell": 1}, "mean_difference": -0.17, "mean_absolute_difference_as_percent_of_the_mean_size": 11.3, "mean_absolute_difference_in_changes_between_members_as_percent_of_their_mean_size": 9.6}, "PBEsol against r²SCAN": {"on_each_member's_sign": {"agree": 4, "disagree": 0}, "on_each_pair's_order": {"agree": 5, "disagree": 0, "too_close_to_tell": 1}, "mean_difference": 0.05, "mean_absolute_difference_as_percent_of_the_mean_size": 3.3, "mean_absolute_difference_in_changes_between_members_as_percent_of_their_mean_size": 6.4}}}, {"quantity": "shift from the substrate's own line, of a surface atom that the species has changed, in eV", "methods_and_checks": ["Plane-wave PAW DFT in VASP 6.6.1, as the difference of total energies with and without a core hole, corrected on a surface for the hole's periodic images. Each functional takes the same structure, which r²SCAN+rVV10 in our DFT code relaxed, mostly from a learned potential's proposal. Each element's binding energies are tied to one measured line, so the functionals' agreement on their size shows little, and it's their changes between members that test them. The runs have a frozen core, and on our test molecules r²SCAN's 2p shifts of Al, Si, P and S were on average 6 to 7% larger than all-electron PySCF's, by up to 0.6 eV, and some metals' were off by as large a share or more. A small shift whose initial- and final-state parts nearly cancel can be off by a larger one. A member with unlike atoms of an element gives the sort that its note names. Unless the quantity names an element, that atom can be of another element from one member to the next, as the one that binds comes first. Outside metals each face has its own zero, its vacuum level, so a change of binding energy between faces includes that of their potentials, and spectra wouldn't show it as it stands. Members can differ in their site and coverage, and their own records have the known errors."], "members": [{"member": "NH3", "note": "2p3/2 of surface Ti bonded to 5 N, and to N of the species; its sort is unchecked against measurements", "r²SCAN": 0.15, "RPBE": 0.12, "PBEsol": 0.11}, {"member": "MeNH2", "note": "2p3/2 of surface Ti bonded to 5 N, and to N of the species; its sort is unchecked against measurements", "r²SCAN": 0.15, "RPBE": 0.11, "PBEsol": 0.11}, {"member": "BuNH2", "note": "2p3/2 of surface Ti bonded to 5 N, and to N of the species; its sort is unchecked against measurements", "r²SCAN": 0.16, "RPBE": 0.12, "PBEsol": 0.12}, {"member": "aniline", "note": "2p3/2 of surface Ti bonded to 5 N, and to N of the species; its sort is unchecked against measurements", "r²SCAN": 0.1, "RPBE": 0.07, "PBEsol": 0.07}], "agreement": {"margin": 0.1, "all methods": {"on_each_member's_sign": {"agree": 3, "disagree": 0, "too_close_to_tell": 1}, "on_each_pair's_order": {"agree": 0, "disagree": 0, "too_close_to_tell": 6}}, "RPBE against r²SCAN": {"on_each_member's_sign": {"agree": 3, "disagree": 0, "too_close_to_tell": 1}, "on_each_pair's_order": {"agree": 0, "disagree": 0, "too_close_to_tell": 6}, "mean_difference": -0.035, "mean_absolute_difference_as_percent_of_the_mean_size": 25.0, "mean_absolute_difference_in_changes_between_members_as_percent_of_their_mean_size": null}, "PBEsol against r²SCAN": {"on_each_member's_sign": {"agree": 3, "disagree": 0, "too_close_to_tell": 1}, "on_each_pair's_order": {"agree": 0, "disagree": 0, "too_close_to_tell": 6}, "mean_difference": -0.0375, "mean_absolute_difference_as_percent_of_the_mean_size": 26.8, "mean_absolute_difference_in_changes_between_members_as_percent_of_their_mean_size": null}}}, {"quantity": "C 1s binding energy from the Fermi level, in eV", "methods_and_checks": ["Plane-wave PAW DFT in VASP 6.6.1, as the difference of total energies with and without a core hole, corrected on a surface for the hole's periodic images. Each functional takes the same structure, which r²SCAN+rVV10 in our DFT code relaxed, mostly from a learned potential's proposal. Each element's binding energies are tied to one measured line, so the functionals' agreement on their size shows little, and it's their changes between members that test them. The runs have a frozen core, and on our test molecules r²SCAN's 2p shifts of Al, Si, P and S were on average 6 to 7% larger than all-electron PySCF's, by up to 0.6 eV, and some metals' were off by as large a share or more. A small shift whose initial- and final-state parts nearly cancel can be off by a larger one. A member with unlike atoms of an element gives the sort that its note names. Unless the quantity names an element, that atom can be of another element from one member to the next, as the one that binds comes first. Outside metals each face has its own zero, its vacuum level, so a change of binding energy between faces includes that of their potentials, and spectra wouldn't show it as it stands. Members can differ in their site and coverage, and their own records have the known errors."], "members": [{"member": "MeNH2", "note": "1s of C in MeNH2, bonded to 3 H and N; its sort is unchecked against measurements", "r²SCAN": 287.29, "RPBE": 287.12, "PBEsol": 287.08}, {"member": "BuNH2", "note": "1s of C in BuNH2, bonded to 2 H, N and C; its own record has a doubt; its sort is unchecked against measurements. With a hole in every cell the work function is under 2 eV, so the species probably draws too many electrons.", "r²SCAN": 287.46, "RPBE": 287.29, "PBEsol": 287.29}, {"member": "aniline", "note": "1s of C in aniline, bonded to 2 C and N; its sort is unchecked against measurements", "r²SCAN": 286.18, "RPBE": 286.04, "PBEsol": 286.17}], "agreement": {"margin": 0.1, "all methods": {"on_each_member's_sign": {"agree": 3, "disagree": 0}, "on_each_pair's_order": {"agree": 3, "disagree": 0}}, "RPBE against r²SCAN": {"on_each_member's_sign": {"agree": 3, "disagree": 0}, "on_each_pair's_order": {"agree": 3, "disagree": 0}, "mean_difference": -0.16, "mean_absolute_difference_as_percent_of_the_mean_size": 0.1, "mean_absolute_difference_in_changes_between_members_as_percent_of_their_mean_size": 2.3}, "PBEsol against r²SCAN": {"on_each_member's_sign": {"agree": 3, "disagree": 0}, "on_each_pair's_order": {"agree": 3, "disagree": 0}, "mean_difference": -0.13, "mean_absolute_difference_as_percent_of_the_mean_size": 0.0, "mean_absolute_difference_in_changes_between_members_as_percent_of_their_mean_size": 15.6}}}]}